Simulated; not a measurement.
{"formula": "Ti2WSn", "space_group": "P4/mmm", "property": "Bader charges", "method": {"name": "r²SCAN, with Bader's analysis of the density", "program": "our DFT code", "known_error": "In our tests on over 100 crystals, our DFT code's and VASP's mean charges of an element differed by 0.01 e in the median, and by about 0.3 e at most, in perchlorates, where our DFT code's match a calculation with all the electrons."}, "notes": ["A Bader charge is not an oxidation state: in a salt it's usually smaller, and in an alloy it also counts how the atoms share the space.", "Our own script averages the atoms' charges, and gives any maximum of the density on a bond between two like atoms of a non-metal or metalloid to those atoms.", "Electrons between the atoms, as in an electride, count as an atom's unless the density has a maximum there.", "The values leave out spin–orbit coupling."], "structure": {"cell": {"a": 3.356, "c": 6.117}, "sites": [["Ti", "2g", 0, 0, 0.2295], ["W", "1c", 0.5, 0.5, 0], ["Sn", "1d", 0.5, 0.5, 0.5]], "relaxed_in": "r²SCAN", "starting_structure": "a calculated one from the Alexandria database"}, "values": {"mean_charges_e": {"Ti": 1.12, "W": -1.24, "Sn": -0.99}, "mean_basin_volumes_Å3": {"Ti": 10.9, "W": 22.9, "Sn": 24.2}}, "ground_state": {"method": "r²SCAN", "program": "our DFT code", "energy_above_hull_meV_per_atom": 43, "magnetic_order": "none"}, "run_times": {"this_property": ["Our DFT code, r²SCAN single point with Bader charges (4 atoms, 3,072 k-points): 25 s on 4 vCPUs (AMD EPYC)."]}}